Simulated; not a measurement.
{"formula": "LaPuO2I2", "space_group": "P4mm", "property": "one free layer's structure and bands, and the energy to peel it off the crystal", "method": {"name": "r²SCAN+rVV10, with HSE06 for the gap that is marked so", "program": "dft", "known_error": "Layers with moments or a Hubbard U are all but untested against measurement, and in our tests of r²SCAN+rVV10 on others its exfoliation energies lay within the wide scatter of measurements for three crystals and 35% under the one measurement for a fourth, the gaps of 11 monolayers were on average a fifth narrower than tunnelling spectra give on a substrate (which itself narrows them), and the ionisation energies of three dichalcogenides were within 0.15 eV of the usual values on a substrate, so that with the narrow gaps their affinities came out 0.4 to 0.6 eV too large, while wide-gap BN's ionisation energy was 1.5 eV too small. Those tests were all without HSE06."}, "notes": ["The gap is called direct or indirect in the zone of the layer's magnetic cell.", "X lies along the layer's a, and Y along its b.", "The f electrons may fill other orbitals in each run in HSE06 or with spin–orbit coupling, which isn't checked, so those gaps are less sure.", "The layer is polar, so its ionisation energies and affinities are for its lower face and then its upper one, by the heights in its structure.", "The layer's other figures leave out spin–orbit coupling.", "The free layer keeps the order of spins that it has within the crystal, and no other was tried.", "The crystal's spins or orbitals distort it. The bulk structure given here averages that out, but the layer keeps it, and its strain and contacts are counted from the distorted crystal.", "The shortest contact between the crystal's layers is I–I.", "The layer was relaxed with about 14 Å of vacuum between its images, keeping its symmetry, and wasn't tested for distortions or unstable vibrations. Its cell is converged to about 0.3% by its stress, with any steps made between relaxations in fixed cells.", "The space group and the ground state are the bulk crystal's, as are the sizes of the errors in the later notes, though their warnings about the method hold for the layer too.", "The remaining notes are on the crystal's structure and ground state.", "A partly filled 5f shell has several states in r²SCAN, and a calculation can end in one that is up to 0.1 eV per atom above the lowest, with another gap and another ranking of the magnetic orders.", "r²SCAN puts the filled 5f levels of plutonium too high and the empty ones too low, so the real gap may be much wider than r²SCAN's, as it was by 1.5 to 2 eV in our tests of three dioxides.", "r²SCAN+rVV10 can choose the wrong magnetic order, or give one to a crystal that really has none."], "caution": "Some of these results are doubtful; see the notes after them.", "structure": {"free_layer": {"layer_group_in_its_standard_setting": "pma2", "cell": {"a": 5.768, "b": 11.532, "gamma": 90.0}, "columns": ["element", "x", "y", "height_Å", "moment_within_its_sphere_μB"], "atoms": [["La", 0.25, 0.1234, 1.154, 0.0], ["La", 0.25, 0.6234, 1.154, 0.0], ["La", 0.75, 0.3766, 1.154, 0.0], ["La", 0.75, 0.8766, 1.154, 0.0], ["Pu", 0.25, 0.3729, -1.231, 4.36], ["Pu", 0.25, 0.8729, -1.231, -4.36], ["Pu", 0.75, 0.1272, -1.231, 4.36], ["Pu", 0.75, 0.6271, -1.231, -4.36], ["O", 0.0, 0.25, -0.078, -0.03], ["O", 0.0, 0.75, -0.078, 0.03], ["O", 0.5, 0.25, -0.078, -0.03], ["O", 0.5, 0.75, -0.078, 0.03], ["O", 0.0, 0.0, -0.052, 0.0], ["O", 0.0, 0.5, -0.052, 0.0], ["O", 0.5, 0.0, -0.052, 0.0], ["O", 0.5, 0.5, -0.052, 0.0], ["I", 0.25, 0.1235, -3.073, -0.01], ["I", 0.25, 0.6235, -3.073, 0.01], ["I", 0.75, 0.3765, -3.073, -0.01], ["I", 0.75, 0.8765, -3.073, 0.01], ["I", 0.25, 0.3746, 3.073, 0.0], ["I", 0.25, 0.8746, 3.073, 0.0], ["I", 0.75, 0.1254, 3.073, 0.0], ["I", 0.75, 0.6254, 3.073, 0.0]], "relaxed_in": "r²SCAN+rVV10"}, "bulk_crystal": {"cell": {"a": 4.086, "c": 9.183}, "sites": [["La", "1a", 0, 0, 0], ["Pu", "1b", 0.5, 0.5, 0.2591], ["O", "2c", 0.5, 0, 0.1331], ["I", "1a", 0, 0, 0.4588], ["I", "1b", 0.5, 0.5, 0.7943]], "relaxed_in": "r²SCAN+rVV10", "starting_structure": "a calculated one from the Open Quantum Materials Database"}}, "values": {"exfoliation_energy_meV_per_Å2": 16.6, "exfoliation_energy_meV_per_atom": 46, "layer_band_gap_eV": 0.48, "layer_gap_is_direct": null, "layer_least_direct_gap_eV": 0.49, "layer_least_direct_gap_at": "Γ", "layer_band_gap_hse06_eV": 2.97, "layer_band_gap_with_spin_orbit_eV": 0.44, "layer_ionisation_energy_eV": [4.82, 4.59], "layer_electron_affinity_eV": [4.34, 4.11], "layer_step_in_vacuum_level_eV": 0.23, "layer_magnetic_order": "antiferromagnetic", "layer_thickness_between_outermost_nuclei_Å": 6.15, "layer_strain_when_freed_percent": -0.2, "layer_spacing_in_the_crystal_Å": 9.18, "shortest_contact_between_layers_Å": 4.22}, "ground_state": {"method": "r²SCAN+rVV10", "program": "dft", "energy_above_hull_meV_per_atom": 7, "magnetic_order": "antiferromagnetic"}, "notes_on_the_results": {"notes": ["The layer's gap comes out indirect, with its valence top at Y and its conduction bottom at Γ, but by under 0.1 eV, too little for the method to settle.", "In HSE06, by the DFT code, at the same positions and without spin–orbit coupling or a dipole correction, the layer's gap is 2.97 eV. The crystal's gap in HSE06 is 2.96 eV.", "In the DFT code's r²SCAN+rVV10, with no dipole correction, the layer's gap is 0.44 eV with spin–orbit coupling and 0.48 eV without. The gaps alone don't show whether it has inverted the bands. The edges weren't searched for, so the gap with it may be narrower. The run with the coupling was started with the spins along the layer's normal.", "The cell given is the layer's magnetic one, with 2 times the area of its chemical cell.", "The layer keeps about the crystal's gap, which suggests that its f electrons fill the same orbitals. If they don't, the exfoliation energy may be far off.", "The remaining notes are on the crystal's structure and ground state.", "The ground state's moments on plutonium are the spins alone, without the orbital moments that spin–orbit coupling brings. The real moments on plutonium, and their order, may be quite different, or they may vanish.", "In its magnetic order, a distortion shifts atoms by up to 0.02 Å, which is averaged out in the structure that is given.", "The ground state's band edges weren't searched for again with spin–orbit coupling, so its gap with that may be too wide."]}, "run_times": {"this_property": ["r²SCAN+rVV10 single point, 7 runs (24 atoms, spin-polarised): from 2.6 min (72 k-points) to 12 min (18 k-points, cell with vacuum) on 16 vCPUs (AMD EPYC), summing to 51 min.", "r²SCAN+rVV10 relaxation in a fixed cell, 4 runs (24 atoms, 18 k-points, spin-polarised, cell with vacuum): from 6.8 min (3 steps) to 20 min (4 steps) on 16 vCPUs, summing to 53 min.", "r²SCAN+rVV10 single point with band energies, 5 runs (24 atoms, spin-polarised, cell with vacuum): from 5.5 min (12 k-points, bands at 14 k-points) to 17 min (18 k-points, bands at 24 k-points) on 16 vCPUs, summing to 57 min.", "HSE06 single point with band energies, 4 runs (24 atoms, bands at 2 k-points, spin-polarised): from 34 min (18 k-points) to 3.5 h (4 k-points, cell with vacuum) on 32 vCPUs (Intel Xeon), summing to 7.8 h.", "PBEsol+U single point, 4 runs (24 atoms, 4 k-points, spin-polarised): from 20 s to 18 min (cell with vacuum) on 4 vCPUs, summing to 26 min.", "PBEsol+U search for the lowest filling of the orbitals, 2 runs (24 atoms, 4 k-points, spin-polarised, light settings): 7.0 min and 8.7 min (cell with vacuum) on 4 vCPUs (Intel Xeon).", "r²SCAN+rVV10+SOC single point with band energies (24 atoms, 12 k-points, bands at 14 k-points, cell with vacuum): 48 min on 32 vCPUs (Intel Xeon).", "Together these used 319 vCPU-hours."]}}